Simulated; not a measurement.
{"formula": "Rb3Sr2UO6", "space_group": "C2/m", "property": "Bader charges", "method": {"name": "r²SCAN+U (U = 1 eV on uranium), with Bader's analysis of the density", "program": "our DFT code", "known_error": "In our tests on over 100 crystals, our DFT code's and VASP's mean charges of an element differed by 0.01 e in the median, and by about 0.3 e at most, in perchlorates, where our DFT code's match a calculation with all the electrons."}, "notes": ["A Bader charge is not an oxidation state: in a salt it's usually smaller, and in an alloy it also counts how the atoms share the space.", "Our own script averages the atoms' charges, and gives any maximum of the density on a bond between two like atoms of a non-metal or metalloid to those atoms.", "The values leave out spin–orbit coupling.", "The remaining notes are on the crystal's structure and ground state.", "The ground state's moments on uranium are the spins alone, without the orbital moments that spin–orbit coupling brings. The real moments on uranium, and their order, may be quite different, or they may vanish.", "In our tests on UO₂, CeO₂ and CeF₃, the gap in r²SCAN+U was about 1 to 3 eV too narrow (against the measured gaps in Chen and Kaltsoyannis, J. Phys. Chem. C 126, 11426, 2022; Lukens et al., Chemical Science, 2023; and Itoh et al., Journal of Luminescence, 2009).", "With spin–orbit coupling a gap in r²SCAN+U is usually too narrow, so it needn't be nearer the real one than the gap without.", "r²SCAN+U can choose the wrong magnetic order, or give one to a crystal that really has none."], "caution": "The crystal's structure or ground state is in some doubt; see the notes after the results.", "structure": {"cell": {"a": 6.329, "b": 10.949, "c": 6.827, "beta": 107.98}, "sites": [["Rb", "2a", 0, 0, 0], ["Rb", "4g", 0, 0.3303, 0], ["Sr", "4h", 0, 0.1665, 0.5], ["U", "2d", 0, 0.5, 0.5], ["O", "4i", 0.2712, 0, 0.6842], ["O", "8j", 0.2065, 0.3546, 0.6827]], "relaxed_in": "r²SCAN+U (U = 1 eV on uranium)", "starting_structure": "a calculated one from the Alexandria database"}, "values": {"mean_charges_e": {"Rb": 0.81, "Sr": 1.57, "U": 2.71, "O": -1.38}, "mean_basin_volumes_Å3": {"Rb": 24.8, "Sr": 17.4, "U": 15.8, "O": 16.7}}, "ground_state": {"method": "r²SCAN+U", "program": "our DFT code", "energy_above_hull_meV_per_atom": 0, "magnetic_order": "ferromagnetic", "kind_of_order_is_decided_in_this_method": false}, "notes_on_the_results": {"notes": ["The remaining notes are on the crystal's structure and ground state.", "The magnetic order is undecided, since the lowest states are too close to rank with confidence.", "The gap depends on the order: in r²SCAN+U and on the same k-points, another state, with opposed spins and no net moment, has a gap that is 0.07 eV wider."]}, "run_times": {"this_property": ["Our DFT code, r²SCAN+U single point with Bader charges (12 atoms, 192 k-points, spin-polarised): 52 s on 16 vCPUs (Intel Xeon)."]}}